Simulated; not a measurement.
{"material": "GdSi on InGaP₂(110)", "family": "semiconductors under one contact", "design": {"semiconductor": "InGaP2", "face": "(110)", "contact": "GdSi"}, "name": "GdSi on InGaP₂(110)", "semiconductor": "InGaP2", "semiconductor_face": "(110)", "contact": "GdSi", "contact_structure": "FeB type", "contact_space_group": "Pnma", "spin": "none, so any magnetic order is left out", "terminating_element": null, "segregated_element": null, "method": "Periodic cells of alternating semiconductor and contact, each with two interfaces and its own orientation of the contact, which takes the strain. The learned potential PET-MAD chose each cell's endings and arrangement. Our DFT code then relaxed all but the semiconductor's middle in r²SCAN (PAW, 480 eV). A barrier joins r²SCAN's Fermi level to the bulk's HSE06 band edges through the electrostatic potential in that middle, with spin–orbit coupling in the valence edge. It and the interface energy are means of the cell's two interfaces. The interface energy is against the bulk semiconductor and the strained contact, whose strain energy is the learned potential's, at the chemical potentials given, which are in the middle of any range that is left free, and against the pure element for any added atoms. That with no reservoir has each cell at the potentials that favour it least, of those that the two crystals allow with the difference between the two mixed elements held as given. A relaxation has settled once its forces are under 0.12 eV/Å and the next step promises under 0.03 eV, or once they are under 0.35 eV/Å and two steps have gained under 0.03 eV.", "check_against_measurements": {"summary": "The calculated electron barriers were compared with 84 published values, for cleanly laid metals and a few silicides on 16 semiconductors, and their difference between two semiconductors under one contact was 0.42 eV off (root mean square), or 0.38 eV without two partly finished cases. Diamond, SiC, GaN and ZnO were then set aside, as their barriers had been 0.6 to 1.2 eV off in separate checks of changing the contact, and on the other eleven it was 0.30 eV off, against 0.58 eV for predicting none, with barriers that were 0.16 eV too low on average, and nearly 0.4 eV on ZnS, ZnTe and CdTe. The difference between two contacts on one III–V crystal was worse than predicting none, and so was that between two nitrides or other such compounds on Si or Ge. On Ge, counting a later comparison, six of the seven contacts that were calculated under 0.35 eV measure 0.49 to 0.60. The ordered alloys, InAs, GaSb, AlSb, AlP, BP, BAs, BeTe, CdSe, the polar faces of CdS, compound contacts on any of these but Si and Ge, hole barriers, interface energies and the effect of changing the face are unchecked.", "properties": {"electron barrier": {"bar": "missed, with an error in a change of 0.42 eV, against a bar of 0.40 and 1.50 for predicting no change, once two partly finished cases are counted", "least_change_taken_as_resolved": "0.45 eV"}}, "failed": {"a barrier's change between two contacts on one III–V crystal": "an error in a change of 0.22 eV, against a bar of 0.40 and 0.17 for predicting no change", "a barrier's change between two nitrides or other such compounds on Si or Ge": "an error in a change of 0.36 eV, against a bar of 0.40 and 0.26 for predicting no change"}}, "known_limit": "Where our DFT code holds a lanthanide's 4f shell in the core, it uses pslibrary's PAW files with an added f projector. That projector was set by agreement with VASP, so a repeat in VASP isn't wholly independent.", "notes": ["the 4f electrons of Gd are held in the core, as for a trivalent atom", "every interface is clean and at 0 K; the search lets the outer 3 to 4 Å of each crystal mix, which for a reactive metal can take up most or all of the contact, as that may be only 11 Å thick", "the search is short and can miss the lowest arrangement, and the barriers have no image lowering or band bending", "the k-mesh is shifted to leave out the zone's centre, so states at a band's very edge aren't sampled; a negative barrier means that the Fermi level lies in the band, and its size is rough", "VASP supplied the band edges' small steps from the k-mesh to the true extrema, and the spin–orbit shift", "the learned potential was given Y in place of Gd", "the two mixed elements' chemical potentials differ as the energies of formation of InP and GaP do, or as nearly as the contact allows", "InGaP₂ is an ordered crystal, which stands for the alloy with equal parts"], "caution": "Some of these results are doubtful; see the notes after them.", "electron_barrier_eV": 0.79, "hole_barrier_eV": 0.94, "hse06_band_gap_eV": 1.73, "interface_energy_J_per_m2": -1.02, "interface_energy_with_no_reservoir_J_per_m2": 0.18, "values_are": "means over the cells", "cells_without_a_result": 0, "barrier_standard_error_eV": 0.25, "barrier_standard_error_is": "from the difference between a cell's two interfaces", "chemical_potentials_against_the_elements_eV": {"In": -0.35, "Ga": -0.64, "P": -0.35, "Gd": -0.91, "Si": -0.91}, "cells": [{"contact_face": "(100)", "contact_strains_percent": [3.7, -0.7], "area_angstrom2": 45.7, "formula": "Ga12Gd18In12P28Si12", "electron_barrier_eV": 0.79, "hole_barrier_eV": 0.94, "interface_energy_J_per_m2": -1.02, "rough_electron_barriers_at_the_semiconductors_upper_and_lower_faces_from_the_field_in_its_middle_eV": [1.04, 0.54], "depth_of_the_deepest_atom_whose_bonding_differs_from_the_bulks_angstrom": 4.0, "k_mesh": [4, 4, 1], "largest_force_eV_per_angstrom": 0.077, "relaxation_settled": true, "thickest_mixed_layer_angstrom": 2.1, "contact_atoms": 30, "contact_atoms_over_3.6_angstrom_from_the_semiconductors": 20, "structure_from_the_learned_potential": {"lattice_angstrom": [[4.002, 5.714, 0.0], [-4.002, 5.714, 0.0], [0.36, -3.877, 40.858]], "species": ["Si", "Si", "Si", "Si", "Gd", "Gd", "Gd", "Gd", "P", "P", "Ga", "P", "P", "Gd", "Ga", "In", "In", "P", "P", "Ga", "P", "Ga", "P", "P", "In", "P", "In", "Ga", "P", "Ga", "P", "P", "In", "P", "In", "Ga", "P", "Ga", "P", "P", "In", "P", "In", "Ga", "P", "Ga", "P", "P", "P", "In", "In", "Ga", "Ga", "P", "P", "In", "P", "Gd", "In", "P", "P", "P", "Gd", "Gd", "Gd", "Gd", "Si", "Si", "Si", "Si", "Gd", "Gd", "Gd", "Gd", "Si", "Si", "Si", "Si", "Gd", "Gd", "Gd", "Gd"], "cartesian_positions_angstrom": [[-0.123, 3.151, -15.735], [-0.119, 8.856, -15.731], [1.884, 7.48, -14.957], [-2.124, 7.49, -14.955], [-2.139, 4.678, -14.187], [1.896, 4.656, -14.173], [-0.115, 1.884, -12.553], [-0.126, 7.613, -12.532], [-0.113, 4.773, -12.311], [-0.114, 10.462, -12.22], [-2.006, 3.996, -11.155], [1.88, 7.525, -10.455], [-2.13, 7.732, -10.43], [1.8, 4.823, -10.356], [-2.711, 5.658, -9.672], [2.011, 8.543, -8.048], [-2.128, 8.582, -7.926], [-0.047, 4.543, -8.07], [-0.012, 10.229, -8.019], [4.002, 5.714, -6.003], [-2.001, 7.021, -6.003], [0.0, 5.714, -6.003], [2.001, 7.021, -6.003], [0.0, 10.119, -4.002], [2.001, 2.857, -4.002], [0.0, 4.406, -4.002], [-2.001, 2.857, -4.002], [4.002, 5.714, -2.001], [-2.001, 7.021, -2.001], [0.0, 5.714, -2.001], [2.001, 7.021, -2.001], [0.0, 10.119, 0.0], [2.001, 2.857, 0.0], [0.0, 4.406, 0.0], [-2.001, 2.857, 0.0], [4.002, 5.714, 2.001], [-2.001, 7.021, 2.001], [0.0, 5.714, 2.001], [2.001, 7.021, 2.001], [0.0, 10.119, 4.002], [2.001, 2.857, 4.002], [0.0, 4.406, 4.002], [-2.001, 2.857, 4.002], [4.002, 5.714, 6.003], [-2.001, 7.021, 6.003], [0.0, 5.714, 6.003], [2.001, 7.021, 6.003], [-0.033, 10.006, 7.834], [0.004, 4.448, 8.079], [-2.076, 8.49, 8.072], [2.037, 8.554, 8.072], [-0.138, 11.445, 9.629], [-0.004, 5.756, 10.124], [-2.147, 6.971, 10.175], [2.043, 7.152, 10.207], [-1.241, 9.703, 11.37], [0.326, 4.731, 12.387], [0.164, 1.889, 12.501], [0.316, 7.539, 12.723], [0.311, 10.675, 13.176], [-1.778, 7.752, 14.463], [2.231, 7.761, 14.499], [2.211, 4.909, 14.802], [-1.684, 4.911, 14.831], [0.218, 7.842, 16.34], [0.246, 2.093, 16.367], [0.247, 5.01, 17.227], [0.245, 10.708, 17.267], [-1.761, 3.614, 17.974], [2.241, 3.618, 17.976], [2.242, 6.479, 19.057], [-1.759, 6.477, 19.06], [0.239, 3.627, 20.156], [0.239, 9.341, 20.164], [0.241, 0.724, 21.254], [0.243, 6.435, 21.25], [2.242, 7.886, 21.845], [-1.764, 7.885, 21.845], [2.24, 4.982, 22.945], [-1.761, 4.984, 22.947], [0.24, 2.134, 24.042], [0.235, 7.85, 24.038]]}, "structure_relaxed_in_r2scan": {"lattice_angstrom": [[4.002, 5.714, 0.0], [-4.002, 5.714, 0.0], [0.345, -3.943, 40.924]], "species": ["Si", "Si", "Si", "Si", "Gd", "Gd", "Gd", "Gd", "P", "P", "Ga", "P", "P", "Gd", "Ga", "In", "In", "P", "P", "Ga", "P", "Ga", "P", "P", "In", "P", "In", "Ga", "P", "Ga", "P", "P", "In", "P", "In", "Ga", "P", "Ga", "P", "P", "In", "P", "In", "Ga", "P", "Ga", "P", "P", "P", "In", "In", "Ga", "Ga", "P", "P", "In", "P", "Gd", "In", "P", "P", "P", "Gd", "Gd", "Gd", "Gd", "Si", "Si", "Si", "Si", "Gd", "Gd", "Gd", "Gd", "Si", "Si", "Si", "Si", "Gd", "Gd", "Gd", "Gd"], "cartesian_positions_angstrom": [[-0.102, 3.22, -15.685], [-0.101, 8.912, -15.666], [1.904, 7.542, -14.97], [-2.122, 7.541, -14.968], [-2.135, 4.752, -14.139], [1.93, 4.728, -14.133], [-0.096, 1.927, -12.561], [-0.108, 7.688, -12.523], [-0.104, 4.839, -12.295], [-0.083, 10.527, -12.065], [-1.788, 4.076, -10.948], [1.898, 7.59, -10.463], [-2.105, 7.716, -10.443], [1.729, 4.873, -10.29], [-3.136, 5.711, -9.91], [1.994, 8.578, -8.034], [-2.093, 8.521, -7.958], [-0.016, 4.479, -8.011], [-0.048, 10.215, -8.031], [4.002, 5.714, -6.003], [-2.001, 7.021, -6.003], [0.0, 5.714, -6.003], [2.001, 7.021, -6.003], [0.0, 10.119, -4.002], [2.001, 2.857, -4.002], [0.0, 4.406, -4.002], [-2.001, 2.857, -4.002], [4.002, 5.714, -2.001], [-2.001, 7.021, -2.001], [0.0, 5.714, -2.001], [2.001, 7.021, -2.001], [0.0, 10.119, 0.0], [2.001, 2.857, 0.0], [0.0, 4.406, 0.0], [-2.001, 2.857, 0.0], [4.002, 5.714, 2.001], [-2.001, 7.021, 2.001], [0.0, 5.714, 2.001], [2.001, 7.021, 2.001], [0.0, 10.119, 4.002], [2.001, 2.857, 4.002], [0.0, 4.406, 4.002], [-2.001, 2.857, 4.002], [4.002, 5.714, 6.003], [-2.001, 7.021, 6.003], [0.0, 5.714, 6.003], [2.001, 7.021, 6.003], [-0.04, 10.001, 7.826], [0.007, 4.444, 8.064], [-2.071, 8.481, 8.082], [2.034, 8.565, 8.056], [-0.138, 11.414, 9.65], [-0.001, 5.756, 10.101], [-2.139, 6.956, 10.157], [2.035, 7.152, 10.16], [-1.182, 9.657, 11.425], [0.362, 4.766, 12.374], [0.115, 1.926, 12.407], [0.361, 7.556, 12.681], [0.32, 10.76, 13.198], [-1.766, 7.748, 14.446], [2.214, 7.773, 14.484], [2.239, 4.887, 14.841], [-1.689, 4.903, 14.864], [0.216, 7.836, 16.343], [0.247, 2.085, 16.34], [0.247, 5.009, 17.292], [0.248, 10.704, 17.319], [-1.748, 3.623, 17.975], [2.232, 3.619, 17.976], [2.247, 6.512, 19.075], [-1.763, 6.504, 19.084], [0.245, 3.637, 20.2], [0.239, 9.355, 20.196], [0.24, 0.724, 21.318], [0.244, 6.434, 21.304], [2.243, 7.885, 21.905], [-1.76, 7.881, 21.892], [2.24, 4.967, 23.02], [-1.757, 4.972, 23.02], [0.246, 2.118, 24.123], [0.236, 7.826, 24.117]]}}], "notes_on_the_results": {"notes": ["in cell 1 the two interfaces together are rich in the semiconductor's anions, as the search could choose among a face's endings and add atoms; a real contact with fewer to draw on could have another barrier", "in its cell the two crystals have mixed, so the interface isn't abrupt: the barrier there is that of the mixed layer found, and not of the contact's own crystal and face, and the interface energy includes the heat of that reaction, as far as this thin cell and short search let it go", "the search could add or remove atoms at the chemical potentials given, as if from a reservoir, and the interface energy includes what that gained; had the two crystals been their only source, with pure elements left over or the alloy's proportions shifted, the same cells would give 0.18 J/m², or less if those elements reacted in turn"]}, "run_times": ["structure search with the learned potential PET-MAD, 4 runs (79 to 168 atoms): 354 to 990 s each on 16 vCPUs (AMD EPYC).", "r²SCAN relaxation in our DFT code (82 atoms): 276 s on 16 vCPUs (Intel Xeon).", "r²SCAN single point in our DFT code (82 atoms): 218 s on 16 vCPUs (AMD EPYC)."]}